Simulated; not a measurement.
{"formula": "Mg4Se3S", "space_group": "Pmn2_1", "property": "point defect", "of": {"defect": "N on Se's site", "site": ["Se", "4b", 0.2492, 0.3322, 0.1167]}, "method": {"name": "HSE06 supercell at one k-point, with the atoms held where r²SCAN+rVV10 left them after a search in PBEsol, and corrected for its size", "program": "VASP 6.6.1, with our DFT code for the band gap and the permittivities, and pydefect 0.10.1 for the correction", "known_error": "Only two deep acceptors' levels were checked, which were 0.06 and 0.13 eV deeper than measured."}, "notes": ["Only the nearest neighbours are listed, so longer bonds may be left out.", "The remaining notes are on the crystal's structure and ground state.", "The gap in r²SCAN+rVV10 is typically 20 to 30% too narrow, by our tests."], "caution": "Some of these results are doubtful; see the notes after them.", "values": {"host_band_gap_eV": 3.86, "stable_charges": [0, -1], "transition_levels": [{"charges": "0/-1", "above_valence_band_eV": 0.92, "below_conduction_band_eV": 2.94}]}, "structure": {"cell": {"a": 8.323, "b": 7.207, "c": 6.699}, "sites": [["Mg", "2a", 0, 0.1541, 0], ["Mg", "2a", 0, 0.8302, 0.4823], ["Mg", "4b", 0.2429, 0.6712, 0.0006], ["Se", "2a", 0, 0.163, 0.6161], ["Se", "4b", 0.2492, 0.3322, 0.1167], ["S", "2a", 0, 0.8316, 0.1162]], "relaxed_in": "r²SCAN+rVV10", "starting_structure": "a calculated one from the Alexandria database"}, "ground_state": {"method": "r²SCAN+rVV10", "program": "our DFT code", "energy_above_hull_meV_per_atom": 29, "magnetic_order": "none"}, "notes_on_the_results": {"notes": ["Charges from +1 to −1 were calculated, in a supercell of 48 atoms whose images lie 9.8 Å apart. There, at one mean-value k-point, away from Γ, VASP relaxed ten defect structures with PBEsol, and then, with r²SCAN+rVV10, the best at each charge that the defect held. A relaxation stops, often at its first step in the second functional, once it is predicted to gain under 4 meV more in the first or 8 meV in the second, and that gain is counted. One that runs out of steps may have up to 50 meV left. The size correction (after Kumagai and Oba) uses a static permittivity of 6.4 to 7.0 by axis. Of two sites it is on the one that is lowest at a charge of −1, by 0.03 eV in PBEsol. Its other charges were started only there, and on another site its levels may differ.", "VASP then ran HSE06 on three of the defect's structures and on the perfect cell, with the atoms held. Those are the states that were stable in r²SCAN or might become so, and the hybrid hasn't tested any other charge. The valence-band top is the perfect cell's highest level, moved by r²SCAN's step from its k-point to the true top, and the gap of 3.9 eV is HSE06's by our DFT code.", "As the Fermi level rises through the gap, the defect's charge goes from 0 to −1. (0/−1) lies 0.92 eV above the valence-band top and 2.94 eV below the conduction-band bottom. No positive state was found to be stable in the gap.", "Counting from the valence-band top, the study from r²SCAN+rVV10's energies, in the same gap, has (0/−1) at 0.81 eV.", "At a charge of −1, it has 4 Mg at 2.03 Å, where Se had 4 Mg at 2.56 Å. At a charge of 0, with one unpaired electron and 93% of the atoms' spin on one N, it has 3 Mg at 2.04 Å, where Se had 4 Mg at 2.56 Å (of which 1 Mg is now 4.25 Å away), and lies 0.6 Å off the site, and one Mg atom has moved 1.1 Å away from the defect's site.", "At a charge of +1 at least one starting structure didn't settle, or rearranged the whole cell, and is left out.", "HSE06 often makes so wide a gap too narrow, by a few tenths of an eV or, in the widest, by over 2 eV, so levels may lie further from one edge or both than is given, and one just inside the true gap may be missed.", "The remaining notes are on the crystal's structure and ground state.", "Learned potentials relaxed some other structures of this formula and put them higher, and DFT didn't calculate them, so one may still be lower."]}, "run_times": {"this_property": ["Our DFT code, r²SCAN single point, 2 runs (16 atoms): 16 s (24 k-points) and 39 s (96 k-points) on 4 vCPUs (AMD EPYC).", "Our DFT code, r²SCAN single point with band energies (16 atoms, 24 k-points, bands at 72 k-points): 21 s on 16 vCPUs (AMD EPYC).", "Our DFT code, r²SCAN single point with band energies, 3 runs (16 atoms): from 16 s (24 k-points, bands at 5 k-points) to 25 s (54 k-points, bands at 4 k-points) on 4 vCPUs (AMD EPYC), summing to 60 s.", "Our DFT code, HSE06 single point (16 atoms, 3×3×3 k-mesh): 69 s on 16 vCPUs (AMD EPYC).", "Our DFT code, r²SCAN DFPT Γ-point phonons, permittivity and Born charges with their ground state (16 atoms, 24 k-points, further k-points of its own for the field's response): 83 s on 16 vCPUs (AMD EPYC).", "pydefect, finite-size charge corrections, 11 runs: 2 to 3 s each on 4 vCPUs, summing to 24 s.", "Its runs, timed or not, include those on the perfect crystal, and the semilocal search for the defect's structures."]}}